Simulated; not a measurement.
{"formula": "MgGeAs2", "space_group": "I-42d", "property": "phonon-limited carrier mobility", "of": {"carriers": "electrons"}, "method": {"name": "Iterated Boltzmann equation with all phonons and electron–phonon matrix elements in PBEsol at the structure given, dipoles and quadrupoles included, on bands that our own script fitted to HSE06's, without spin–orbit coupling", "program": "ABINIT 10.8.3, and our DFT code for HSE06's bands", "known_error": "It leaves out defects, dopants and two-phonon scattering, and in our tests on ten mobilities it gave 0.7 to 3.2 times the measured value, and typically 1.7 times."}, "notes": ["The conductivity mass is the harmonic mean over three axes.", "Values without an axis are means over directions.", "The acoustic phonons' share is that of the resistivity's mean over directions, on the coarser mesh of wavevectors.", "The remaining notes are on the crystal's structure and ground state.", "The gap in r²SCAN is typically 20 to 30% too narrow, by our tests."], "caution": "Some of these results are doubtful; see the notes after them.", "structure": {"cell": {"a": 5.963, "c": 11.097}, "sites": [["Mg", "4a", 0, 0, 0], ["Ge", "4b", 0, 0, 0.5], ["As", "8d", 0.2753, 0.25, 0.125]], "relaxed_in": "r²SCAN", "starting_structure": "a calculated one from the Materials Project"}, "values": {"drift_mobility_300K_cm2_per_V_s": 3700, "drift_mobility_by_axis_300K_cm2_per_V_s": {"a": 3600, "c": 4100}, "weighted_mobility_300K_cm2_per_V_s": 130, "diffusion_coefficient_300K_cm2_per_s": 96, "momentum_relaxation_time_300K_fs": 250, "acoustic_branches_share_of_resistance_to_nearest_5_percent": 5, "conductivity_mass_300K_in_electron_masses": 0.12, "conductivity_mass_by_axis_300K_in_electron_masses": {"a": 0.12, "c": 0.11}, "density_of_states_mass_of_all_valleys_300K_in_electron_masses": 0.11, "effective_density_of_states_300K_1e19_per_cm3": 0.088, "modelled_seebeck_coefficient_at_1e18_per_cm3_300K_microvolt_per_K": -180, "modelled_highest_power_factor_300K_microwatt_per_cm_K2": 17, "electronic_permittivity": 9.8, "static_permittivity": 12.0, "highest_phonon_energy_meV": 39}, "ground_state": {"method": "r²SCAN", "program": "our DFT code", "energy_above_hull_meV_per_atom": 8, "magnetic_order": "none"}, "notes_on_the_results": {"notes": ["The electrons lie in one valley at Γ. The band's next minimum is 0.29 eV further from the gap, in two valleys at the zone-boundary point k = (0.5, 0.5, 0) in the cell's reciprocal vectors.", "The permittivities are PBEsol's, with its gap widened by 0.83 eV, as much as HSE06 widens it between PBEsol's edges. 1/ε∞ − 1/ε₀, together with the polar phonons' energy, sets how strongly those of long wavelength scatter. At shorter wavelengths the scattering keeps more of PBEsol's own screening.", "The Seebeck coefficient and the power factor are from a model with these carriers alone, in which the conductivity is a power of the energy, fitted to the Boltzmann equation's solution. The power factor is the highest within the doping that the model covers, at about 10¹⁸ per cm³. The model leaves out scattering by dopants, screening by their carriers, and phonon drag. In our tests on 19 samples of seven crystals, within the doping that it covers, it gave 0.3 to 1.4 times the measured Seebeck coefficients, and typically 0.8 times. It gave 1.2 to 6 times four measured power factors.", "With PBEsol's own bands (conductivity mass 0.079 mₑ) and electronic permittivity (12.0), the mobility would be about 2.4 times as high. With a third as many wavevectors for the carriers, the mobility is 10% higher, so a finer mesh would probably lower it further. That is for the mean. The coarser mesh gives 3,900 in the basal plane and 4,600 along c.", "PBEsol's direct gap at the edge is only 0.68 eV, so it mixes the valence and conduction states too much, which tends to make the mobility too high."]}, "run_times": {"this_property": ["ABINIT, PBEsol search for band valleys with its ground state (8 atoms): 7.9 min on 32 vCPUs (AMD EPYC).", "ABINIT, PBEsol DFPT electron–phonon coupling with its ground state and iterative Boltzmann mobilities (8 atoms, 3×3×3 q-mesh, k-meshes up to 84×84×84 near the band edge): 84 min on 60 vCPUs (Intel Xeon)."]}}